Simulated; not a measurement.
{"series": "InSe in alternating (ABA) stacking", "what_changes": "the number of layers", "about": "These values are gathered from the members' own records, and the series may have further members that aren't given here. A pair of members is compared in the methods that have both. The methods disagree on it if two put it in opposite orders, each by more than any stated margin, and it's otherwise too close to tell if one is within that margin. Signs are counted likewise. A percentage is null where the mean size is within the margin. Agreement between methods doesn't show that they're right.", "quantities": [{"quantity": "the potential's step, in mV", "methods_and_checks": ["Plane-wave PAW DFT in VASP, for free-standing layers with static nuclei, each in its method's own structure. Any values in HSE06 or the RPA are instead single points on the r²SCAN+rVV10 structures. Each layer's type of structure is assumed, and it may never have been made in that form. A stacking's letters are its planes' sites from the bottom, with capitals for the anions and a space between layers. A step is the electrostatic potential in the vacuum above less that below. r²SCAN+rVV10's steps are 10% off measured ones in bilayers and 20% in thicker stacks, for BN and dichalcogenides. It puts MoS₂'s above those of WS₂, MoSe₂ and WSe₂, where the one study of all four puts it lowest. Binding energies and gaps weren't checked against measurements. "], "members": [{"member": "3 layers, as AbbA BccB AbbA", "r²SCAN+rVV10": 0.0, "LDA": 0.0, "HSE06-D3(BJ)": 0.0}, {"member": "3 layers, as AbbA CaaC AbbA", "r²SCAN+rVV10": 0.0, "LDA": 0.0, "HSE06-D3(BJ)": 0.0}, {"member": "4 layers, as AbbA BccB AbbA BccB", "r²SCAN+rVV10": -0.9, "LDA": -12.6, "HSE06-D3(BJ)": 0.3}, {"member": "5 layers, as AbbA BccB AbbA BccB AbbA", "r²SCAN+rVV10": 0.0, "LDA": 0.0, "HSE06-D3(BJ)": 0.0}, {"member": "5 layers, as AbbA CaaC AbbA CaaC AbbA", "r²SCAN+rVV10": 0.0, "LDA": 0.0, "HSE06-D3(BJ)": 0.0}, {"member": "6 layers, as AbbA BccB AbbA BccB AbbA BccB", "note": "Its own record lists a doubt.", "r²SCAN+rVV10": -0.9, "LDA": -11.8}], "agreement": {"margin": 2.0, "all methods": {"on_each_member's_sign": {"agree": 0, "disagree": 0}, "on_each_pair's_order": {"agree": 0, "disagree": 0, "too_close_to_tell": 15}}, "LDA against r²SCAN+rVV10": {"on_each_member's_sign": {"agree": 0, "disagree": 0}, "on_each_pair's_order": {"agree": 0, "disagree": 0, "too_close_to_tell": 15}, "mean_difference": -3.77, "mean_absolute_difference_as_percent_of_the_mean_size": null, "mean_absolute_difference_in_changes_between_members_as_percent_of_their_mean_size": null}, "HSE06-D3(BJ) against r²SCAN+rVV10": {"on_each_member's_sign": {"agree": 0, "disagree": 0}, "on_each_pair's_order": {"agree": 0, "disagree": 0, "too_close_to_tell": 10}, "mean_difference": 0.24, "mean_absolute_difference_as_percent_of_the_mean_size": null, "mean_absolute_difference_in_changes_between_members_as_percent_of_their_mean_size": null}}}, {"quantity": "the binding energy per interface, in meV/Å²"}, {"quantity": "the gap, in eV", "methods_and_checks": ["Plane-wave PAW DFT in VASP, for free-standing layers with static nuclei, each in its method's own structure. Any values in HSE06 or the RPA are instead single points on the r²SCAN+rVV10 structures. Each layer's type of structure is assumed, and it may never have been made in that form. A stacking's letters are its planes' sites from the bottom, with capitals for the anions and a space between layers. A step is the electrostatic potential in the vacuum above less that below. r²SCAN+rVV10's steps are 10% off measured ones in bilayers and 20% in thicker stacks, for BN and dichalcogenides. It puts MoS₂'s above those of WS₂, MoSe₂ and WSe₂, where the one study of all four puts it lowest. Binding energies and gaps weren't checked against measurements. "], "members": [{"member": "3 layers, as AbbA BccB AbbA", "r²SCAN+rVV10": 1.293, "LDA": 0.801, "HSE06": 1.63}, {"member": "3 layers, as AbbA CaaC AbbA", "r²SCAN+rVV10": 1.297, "LDA": 0.815, "HSE06": 1.632}, {"member": "4 layers, as AbbA BccB AbbA BccB", "r²SCAN+rVV10": 1.173, "LDA": 0.67, "HSE06": 1.506}, {"member": "5 layers, as AbbA BccB AbbA BccB AbbA", "r²SCAN+rVV10": 1.096, "LDA": 0.586, "HSE06": 1.427}, {"member": "5 layers, as AbbA CaaC AbbA CaaC AbbA", "r²SCAN+rVV10": 1.098, "LDA": 0.594, "HSE06": 1.428}, {"member": "6 layers, as AbbA BccB AbbA BccB AbbA BccB", "note": "Its own record lists a doubt.", "r²SCAN+rVV10": 1.046, "LDA": 0.534, "HSE06": 1.377}], "agreement": {"margin": 0.01, "all methods": {"on_each_member's_sign": {"disagree": 0}, "on_each_pair's_order": {"agree": 13, "disagree": 0, "too_close_to_tell": 2}}, "LDA against r²SCAN+rVV10": {"on_each_member's_sign": {"disagree": 0}, "on_each_pair's_order": {"agree": 13, "disagree": 0, "too_close_to_tell": 2}, "mean_difference": -0.501, "mean_absolute_difference_as_percent_of_the_mean_size": 42.9, "mean_absolute_difference_in_changes_between_members_as_percent_of_their_mean_size": 10.7}, "HSE06 against r²SCAN+rVV10": {"on_each_member's_sign": {"disagree": 0}, "on_each_pair's_order": {"agree": 13, "disagree": 0, "too_close_to_tell": 2}, "mean_difference": 0.333, "mean_absolute_difference_as_percent_of_the_mean_size": 28.5, "mean_absolute_difference_in_changes_between_members_as_percent_of_their_mean_size": 2.6}}}]}